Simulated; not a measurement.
{"formula": "Si3N4", "space_group": "Fd-3m", "property": "the gap and the moments in HISS, a hybrid with two range separations", "method": {"name": "a middle-range hybrid, starting from the crystal as relaxed in r²SCAN", "program": "dft", "run_in": "HISS", "in_general": "HISS has exact exchange only at middle range (Lucero et al., 2012). Spin–orbit coupling and zero-point motion are left out. Allowing for those, in our tests it usually beat HSE06 in main-group semiconductors above 1.5 eV (tetrahedral ones mostly within 0.3), copper and silver halides, and wide-gap ionic crystals, though there it stays too narrow. Narrower gaps were too wide, and transition-metal oxides' by up to 3 eV. The DFT code gives the levels and the moments, and our own scripts find the band edges among them.", "caveats": ["The authors of HISS fitted its three parameters partly to the band gaps of a small set of solids, and this crystal may have been among them."]}, "notes": ["The DFT code calculated the crystal as relaxed in r²SCAN, with no atom moved, in HISS, which has exact exchange only at middle range, on PBE: at most 36%, where two electrons are 0.8 Å apart, and none where they meet or are far apart."], "structure": {"origin_choice": 2, "cell": {"a": 7.73}, "sites": [["Si", "8a", 0.125, 0.125, 0.125], ["Si", "16d", 0.5, 0.5, 0.5], ["N", "32e", 0.2574, 0.2574, 0.2574]], "relaxed_in": "r²SCAN", "starting_structure": "a calculated one from the Open Quantum Materials Database"}, "values": {"band_gap_by_HISS_in_eV": 5.54, "excess_of_the_least_direct_gap_over_the_band_gap_by_HISS_in_eV": 0.04}, "notes_on_the_results": {"notes": ["Band gap (HISS): 5.54 eV, indirect, from a point near k = (0.29, 0.29, 0) to Γ. The least direct gap is 5.58 eV, at Γ. r²SCAN's own gap is 4.03 eV, and its least direct gap is 4.05 eV. Here k is in the reciprocal axes of the conventional cell."]}, "run_times": {"this_calculation": ["HISS single point with band energies (14 atoms, 4×4×4 k-mesh, bands at 1 k-point): 14 s on 16 vCPUs (AMD EPYC)."]}}